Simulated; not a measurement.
{"formula": "TaNb2W", "space_group": "Fm-3m", "property": "Bader charges", "method": {"name": "r²SCAN, with Bader's analysis of the density", "program": "our DFT code", "known_error": "In our tests on over 100 crystals, our DFT code's and VASP's mean charges of an element differed by 0.01 e in the median, and by about 0.3 e at most, in perchlorates, where our DFT code's match a calculation with all the electrons."}, "notes": ["A Bader charge is not an oxidation state: in a salt it's usually smaller, and in an alloy it also counts how the atoms share the space.", "Our own script averages the atoms' charges, and gives any maximum of the density on a bond between two like atoms of a non-metal or metalloid to those atoms.", "Electrons between the atoms, as in an electride, count as an atom's unless the density has a maximum there.", "The values leave out spin–orbit coupling."], "caution": "The crystal's structure or ground state is in some doubt; see the notes after the results.", "structure": {"cell": {"a": 6.525}, "sites": [["Ta", "4a", 0, 0, 0], ["Nb", "8c", 0.25, 0.25, 0.25], ["W", "4b", 0.5, 0.5, 0.5]], "relaxed_in": "r²SCAN", "starting_structure": "a calculated one from the Alexandria database"}, "values": {"mean_charges_e": {"Ta": 0.11, "Nb": 0.42, "W": -0.94}, "mean_basin_volumes_Å3": {"Ta": 17.5, "Nb": 15.6, "W": 20.8}}, "ground_state": {"method": "r²SCAN", "program": "our DFT code", "energy_above_hull_meV_per_atom": 45, "magnetic_order": "none"}, "notes_on_the_results": {"notes": ["The remaining notes are on the crystal's structure and ground state.", "Another structure of this formula, one from OQMD in space group F-43m, lies 25 meV per atom below the crystal."]}, "run_times": {"this_property": ["Our DFT code, r²SCAN single point with Bader charges (4 atoms, 15×15×15 k-mesh): 18 s on 4 vCPUs (Intel Xeon)."]}}